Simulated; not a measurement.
{"formula": "Rb2Pd3S4", "space_group": "Fmmm", "property": "elastic stiffness", "method": {"name": "r²SCAN, from the stresses under strains of about 1% with the atoms relaxed, at 0 K", "program": "dft", "known_error": "In our tests of r²SCAN on semiconductors and insulators without moments, the bulk modulus was typically 6% from the measured one (167 crystals), and the shear modulus 4%, mostly too high (57)."}, "notes": ["The constants are the independent ones, in Voigt's notation, with x along a and y in the plane of a and b.", "The first three moduli are a polycrystal's, as Hill's means of Reuss's and Voigt's bounds, and they give the sound speeds and the Debye temperature. The hydrostatic bulk modulus is a single crystal's, in the limit of zero pressure. The minimum conductivity is Cahill's estimate of what vibrations alone would carry in the same solid fully disordered, at high temperature, and isn't the crystal's.", "An elastically stable crystal can still have unstable vibrations.", "The remaining notes are on the crystal's structure and ground state.", "The gap in r²SCAN is typically 20 to 30% too narrow, by our tests."], "structure": {"cell": {"a": 6.27, "b": 10.602, "c": 13.542}, "sites": [["Rb", "8i", 0, 0, 0.3412], ["Pd", "4a", 0, 0, 0], ["Pd", "8e", 0.25, 0.25, 0], ["S", "16m", 0, 0.168, 0.1135]], "relaxed_in": "r²SCAN", "starting_structure": "a calculated one from the Materials Project"}, "values": {"bulk_modulus_GPa": 26.4, "shear_modulus_GPa": 10.7, "young_modulus_GPa": 28.2, "poisson_ratio": 0.32, "elastically_stable": true, "elastic_constants_GPa": {"C11": 58.6, "C12": 33.7, "C13": 11.6, "C22": 63.3, "C23": 14.5, "C33": 27.3, "C44": 8.1, "C55": 7.8, "C66": 10.8}, "density_g_per_cm3": 4.56, "hydrostatic_bulk_modulus_GPa": 23.0, "bulk_modulus_bounds_GPa": [23.0, 29.9], "shear_modulus_bounds_GPa": [10.1, 11.3], "universal_anisotropy_index": 0.91, "bulk_over_shear_modulus": 2.47, "young_moduli_along_x_y_z_GPa": [40.0, 41.5, 23.6], "linear_compressibilities_along_x_y_z_per_TPa": [8.56, 4.19, 30.8], "longitudinal_sound_speed_km_per_s": 2.99, "transverse_sound_speed_km_per_s": 1.53, "mean_sound_speed_km_per_s": 1.71, "debye_temperature_K": 174, "minimum_lattice_thermal_conductivity_W_per_m_K": 0.39}, "ground_state": {"method": "r²SCAN", "program": "dft", "energy_above_hull_meV_per_atom": 0, "magnetic_order": "none"}, "run_times": {"this_property": ["r²SCAN relaxation in a fixed cell for the elastic constants, 6 runs (9 atoms, 96 k-points): from 8 s to 13 s (both of those: 3 steps) on 16 vCPUs (AMD EPYC), summing to 61 s.", "r²SCAN relaxation in a fixed cell for the elastic constants (9 atoms, 96 k-points, 1 step): 16 s on 4 vCPUs (AMD EPYC).", "Together these used 17 vCPU-minutes."]}}